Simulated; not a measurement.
{"formula": "KLi4NbO5", "space_group": "P-1", "property": "point defect", "of": {"defect": "Nb on Li's site", "site": ["Li", "2i", 0.3859, 0.6637, 0.1142]}, "method": {"name": "HSE06 supercell at one k-point, with the atoms held where r²SCAN left them after a search in PBEsol, and corrected for its size", "program": "VASP 6.6.1, with our DFT code for the band gap and the permittivities, and pydefect 0.10.1 for the correction"}, "notes": ["Where Nb has a partly filled d or f shell, its levels are less sure, since its structures and spins come from semilocal functionals, and a hybrid too can misplace such a shell.", "Each charge's spin was chosen at a k-point that splits degenerate levels, and in PBEsol unless another came close there, so a higher one may be the true one. Only the nearest neighbours are listed, so longer bonds may be left out.", "The remaining notes are on the crystal's structure and ground state.", "In a wide-gap oxide of Ti, V, Nb, Ta, Mo or W, the gap in r²SCAN is typically 0 to 15% below the measured edge of absorption, by our tests."], "caution": "Some of these results are doubtful; see the notes after them.", "structure": {"cell": {"a": 5.774, "b": 5.886, "c": 8.212, "alpha": 88.22, "beta": 79.08, "gamma": 60.74}, "sites": [["K", "2i", 0.1139, 0.237, 0.0829], ["Li", "2i", 0.0952, 0.6107, 0.4159], ["Li", "2i", 0.1603, -0.0018, 0.3788], ["Li", "2i", 0.3859, 0.6637, 0.1142], ["Li", "2i", 0.4079, 0.3956, 0.602], ["Nb", "2i", 0.3558, 0.9396, 0.6988], ["O", "2i", 0.0221, 0.8158, 0.2257], ["O", "2i", 0.2408, 0.7562, 0.553], ["O", "2i", 0.2799, 0.2351, 0.4659], ["O", "2i", 0.424, 0.7125, 0.869], ["O", "2i", 0.474, 0.1649, 0.7785]], "relaxed_in": "r²SCAN", "starting_structure": "a calculated one from the Materials Project"}, "values": {"host_band_gap_eV": 5.59, "stable_charges": [4, 3, 2, 1, 0, -1, -2], "transition_levels": [{"charges": "+4/+3", "above_valence_band_eV": 2.94, "below_conduction_band_eV": 2.66}, {"charges": "+3/+2", "above_valence_band_eV": 3.4, "below_conduction_band_eV": 2.19}, {"charges": "+2/+1", "above_valence_band_eV": 3.46, "below_conduction_band_eV": 2.14}, {"charges": "+1/0", "above_valence_band_eV": 4.01, "below_conduction_band_eV": 1.59}, {"charges": "0/-1", "above_valence_band_eV": 4.67, "below_conduction_band_eV": 0.93}, {"charges": "-1/-2", "above_valence_band_eV": 5.19, "below_conduction_band_eV": 0.41}]}, "ground_state": {"method": "r²SCAN", "program": "our DFT code", "energy_above_hull_meV_per_atom": 0, "magnetic_order": "none"}, "notes_on_the_results": {"notes": ["Charges from +4 to −4 were calculated, in a supercell of 88 atoms whose images lie 10.3 Å apart. There, at one mean-value k-point, away from Γ, VASP relaxed 41 defect structures with PBEsol, and then, with r²SCAN, the best at each charge that the defect held. A relaxation stops, often at its first step in the second functional, once it is predicted to gain under 4 meV more in the first or 8 meV in the second, and that gain is counted. One that runs out of steps may have up to 50 meV left. The size correction (after Kumagai and Oba) uses a static permittivity of 9.7 to 13.5 by axis. Of three sites it is on the one that is lowest at a charge of +4, by 0.67 and 1.19 eV in PBEsol. Its other charges were started only there, and on another site its levels may differ. Of the four sites that Li has, only three were calculated.", "VASP then ran HSE06 on nine of the defect's structures and on the perfect cell, with the atoms held. Those are the states that were stable in r²SCAN or might become so, with any other spin that lay lowest in PBEsol but that neither of the two could hold, and the hybrid hasn't tested any other charge. The valence-band top is the perfect cell's highest level, moved by r²SCAN's step from its k-point to the true top, and the gap of 5.6 eV is HSE06's by our DFT code.", "As the Fermi level rises through the gap, the defect's charge goes from +4 to +3, then +2, then +1, then 0, then −1, then −2. (+4/+3) lies 2.94 eV above the valence-band top and 2.66 eV below the conduction-band bottom. (+3/+2) lies 3.40 eV above the valence-band top and 2.19 eV below the conduction-band bottom. (+2/+1) lies 3.46 eV above the valence-band top and 2.14 eV below the conduction-band bottom. (+1/0) lies 4.01 eV above the valence-band top and 1.59 eV below the conduction-band bottom. (0/−1) lies 4.67 eV above the valence-band top and 0.93 eV below the conduction-band bottom. (−1/−2) lies 5.19 eV above the valence-band top and 0.41 eV below the conduction-band bottom.", "Counting from the valence-band top, the study from r²SCAN's energies, in the same gap, has (+4/+3) at 2.99 eV; (+3/+1) at 3.39 eV; (+1/0) at 3.99 eV; (0/−1) at 4.51 eV; (−1/−2) at 5.07 eV; (−2/−3) at 5.59 eV.", "At a charge of +4, it has 4 O at 1.86 Å, where Li had 4 O at 1.88 to 2.01 Å. At a charge of +3, with one unpaired electron and 82% of the atoms' spin on one Nb, it has 4 O at 1.91 to 1.94 Å, where Li had 4 O at 1.88 to 2.01 Å. At a charge of +2, with two unpaired electrons and 79% of the atoms' spin on one Nb, it has 4 O at 1.96 to 2.00 Å, where Li had 4 O at 1.88 to 2.01 Å. At a charge of +1, with one unpaired electron and 79% of the atoms' spin on one Nb, it has 4 O at 1.92 to 2.21 Å, where Li had 4 O at 1.88 to 2.01 Å, and lies 0.4 Å off the site. At a charge of 0, with two unpaired electrons and 73% of the atoms' spin on one Nb, it has 4 O at 1.96 to 2.22 Å, where Li had 4 O at 1.88 to 2.01 Å, and lies 0.4 Å off the site.", "At a charge of −3, HSE06 leaves a force of 1.2 eV/Å, net of any in the perfect cell, on an atom of a localised state that misses being stable by 0.05 eV, so that state might gain up to some tenths of an eV by relaxing.", "In r²SCAN another spin lay about as low at a charge of 0 and −1. The hybrid may not have been run with that spin, so such a charge may be more stable than it seems here.", "The charge +2 is stable by only 0.03 eV, which is within this method's error, so it may not be stable at all. In the study in r²SCAN, the last electron at a charge of −2 is bound hardly more deeply, if at all, than one that traps itself in the perfect crystal, which gains 0.87 eV with its self-interaction avoided. So it may belong or pass to the host, and that charge may not be stable. In such a compound of Nb, HSE06's gap may be too wide as well as too narrow, and the levels' depths err with it."], "on_the_method": {"known_error": "This sort of defect wasn't checked systematically, but donors' levels deeper than 0.1 eV were 0.3 eV from measured ones on average, and anion vacancies' 0.5 eV."}}, "run_times": {"this_property": ["Our DFT code, r²SCAN single point (22 atoms, 48 k-points): 10 s on 4 vCPUs (AMD EPYC).", "Our DFT code, HSE06 single point with band energies (22 atoms, 24 k-points, bands at 5 k-points): 2.1 min on 16 vCPUs (AMD EPYC).", "Our DFT code, r²SCAN single point with band energies (22 atoms, 75 k-points, bands at 4 k-points): 7 s on 16 vCPUs (AMD EPYC).", "Our DFT code, r²SCAN DFPT Γ-point phonons, permittivity and Born charges with their ground state (22 atoms, 48 k-points, further k-points of its own for the field's response): 42 s on 16 vCPUs (AMD EPYC).", "pydefect, finite-size charge corrections, 54 runs: 2 to 3 s each on 4 vCPUs, summing to 2.0 min.", "Its runs, timed or not, include those on the perfect crystal, and the semilocal search for the defect's structures."]}}